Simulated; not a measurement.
{"film": "amorphous InGaZnO₄", "defect": "an oxygen vacancy", "method": "Plane-wave PAW DFT in VASP 6.6.1, with the potentials In_d, Ga_d_GW, Zn, O and H, at 450 eV, in a periodic amorphous cell of about 72 metal atoms, made self-consistent at the one k-point (¼, ¼, ¼). Each run begins with a rough one in PBEsol, which in a charged cell gives a BRMIX warning, as it starts from neutral atoms. Every run is a single point at a structure that r²SCAN relaxed in our DFT code, in a cell that a learned potential had quenched. A defect's structure is a minimum from a search about one site. It needn't be the lowest there, nor its charge the stable one. The cell has one defect for about 100 O, and a uniform background cancels any charge. Its O are matched to the perfect film's by the least movement, which also names any vacant site, and a distance from the defect is from the nearest of that site and its H. r²SCAN and LAK are meta-GGAs, and HSE06 is a screened hybrid. A hyperfine coupling, as ESR or ENDOR sees it, is between the cell's one unpaired electron and a nucleus, with the atoms at rest, scalar relativity and no spin–orbit coupling. It has an isotropic (Fermi contact) part and a dipolar one, and its principal values include both. The core's polarisation is included for O, and left out for the metals. The nuclear g-factors are 5.586 for ¹H, −0.758 for ¹⁷O, 1.231 for ¹¹⁵In, 1.344 for ⁶⁹Ga and 0.350 for ⁶⁷Zn, from PySCF's table. An atom's spin is that within its own sphere, so the atoms' spins add up to less than one, and H's small sphere holds only about 37% of a neutral H atom's. The spread is the share of the atoms over which the spin lies, by the participation ratio of their spins' sizes. The pattern's standard deviation is that in field of all the ESR lines together, resolved splittings included, from the couplings of all the cell's In, Ga and H, taken as those isotopes, over all directions, at a g of 2 and in a much greater field. It isn't one line's width, and where one nucleus gives most of it, ESR may see separate lines. In, Ga and Zn count as bonded to O within 2.65, 2.35 and 2.5 Å, and to H within 2.45, 2.2 and 2.25, and H to O within 1.3.", "film's_making": "The film is modelled by 8 cubic, periodic and stoichiometric cells of 168 atoms, with no surface and no hydrogen of their own. A learned potential cooled each from a melt, at 10 K/ps from 1,900 to 700 K, at no pressure. r²SCAN relaxed the cells to zero pressure, though a cube keeps a shear stress of about 1 GPa, and aged them: it put a vacancy (neutral, and +2) or a proton at each O, or a hydride beside each metal atom, relaxed, undid that and relaxed again, and kept any form that was over 0.04 eV lower with no O–O or metal–metal bond. A wider search can still find lower ones. A sputtered or ALD film isn't made so, and its structure may differ.", "known_errors": "Such a form is almost never the stable one, and many sites have none. Of about 2,100, 99% lay over the mean of the two neighbouring charges in HSE06, and a neutral H atom by 1.7 to 3.2 eV. In eight small radicals in r²SCAN, each element's largest principal values were on average within 3% of those of PySCF with all electrons. In another, whose spin lies in a p orbital of O, r²SCAN's isotropic part there was 50% too large, and HSE06's 4%. At a Zn with spin in its d shell, the core's term that is left out can exceed the isotropic coupling. In six defects' cells in r²SCAN, four k-points moved the largest isotropic coupling by at most 3%, though in three the gap closed, so a larger cell, which wasn't tried, might not hold the electron so. LAK's and HSE06's values are at r²SCAN's structure, and would differ at their own. No second code has repeated a film.", "lab_check": "Against the largest principal values at ten nuclei, of interstitial Zn in ZnSe, H in CaF₂, muonium in MgO and the radicals ZnH, GaO and InO, HSE06's median miss was 5%, with eight within 30%, which passes our bars of 15% and three quarters. r²SCAN's was 5%, and LAK's 6%. But the only Ga and In among them, in GaO and InO, were 46 and 68% too small in HSE06, 30 and 44% in r²SCAN, and 10 and 12% in LAK. We found no measured coupling of a vacancy, or in a film.", "series": "Hyperfine couplings: oxygen vacancies in amorphous InGaZnO₄", "cell": {"name": "cell 1, site 77", "atoms_with_no_defect": "In24 Ga24 Zn24 O96", "side_Å": 12.93, "film's_density_g/cm³": 5.84}, "charge": "+1", "metals_about_the_vacant_site_in_the_perfect_film": "In2Zn2", "atoms_within_4_Å_of_the_defect_or_described_below,_by_their_numbers_in_this_cell,_xyz_in_Å": "the vacant site: 0.00 0.00 0.00; In 7: -0.74 -1.55 -1.17; Zn 68: 1.17 -1.00 1.82; In 8: -1.74 1.08 1.28; O 157: -0.55 -0.33 2.50; O 82: 2.31 0.72 1.33; Zn 69: 1.41 2.28 0.68; O 129: -0.51 -2.63 0.76; O 95: -0.38 2.67 1.34; O 101: -1.66 -0.22 -2.51; O 144: -2.15 2.15 -0.54; O 135: -3.05 -0.50 0.74; O 108: 1.10 2.92 -1.12; O 159: 2.36 -2.03 -1.40; O 90: 3.07 0.98 -1.51; O 142: 2.42 -2.43 1.53; Zn 49: -2.52 1.51 -2.36; In 0: -1.38 -2.36 2.82; In 15: -0.82 3.72 -0.97; O 72: 0.08 -2.56 -3.03; O 127: -2.60 -2.60 -1.50; In 13: -3.02 -1.55 -3.33", "about_this_form": ["In r²SCAN this form's highest filled level lies over the conduction edge or within 0.6 eV of it, so in a larger cell the band may take its electrons."], "electrons": "one more than O²⁻, OH⁻, H⁻ and H₂ need", "spin's_spread": {"r²SCAN": 0.066, "LAK": 0.057, "HSE06": 0.042}, "atom_with_the_most_spin_in_its_sphere": {"r²SCAN": "In 7", "LAK": "In 7", "HSE06": "In 7"}, "nuclei,_which_are_any_H_and_the_atoms_with_the_most_spin_or_contact_density": [{"nucleus": "¹¹⁵In of atom 7", "neighbours": "O at 2.11, 2.16, 2.22 and 2.27 Å; nearest metal In at 3.14 Å", "from_the_defect_Å": 2.07, "in_the_perfect_film": "O at 2.04, 2.11, 2.16, 2.22 and 2.29 Å; nearest metal In at 3.13 Å", "moved_from_there_Å": 0.11, "spin_in_s,_p_and_d": {"r²SCAN": "0.133 0.044 0.003", "LAK": "0.149 0.050 0.000", "HSE06": "0.169 0.045 0.006"}, "isotropic_coupling_MHz": {"r²SCAN": 4211, "LAK": 4455, "HSE06": 4913}, "principal_values_MHz": {"r²SCAN": [4168, 4169, 4297], "LAK": [4401, 4407, 4557], "HSE06": [4862, 4866, 5011]}}, {"nucleus": "¹⁷O of atom 129", "neighbours_(and_how_many_O_each_metal_has)": "Ga at 1.86 Å (4 O), In at 2.22 Å (4 O), In at 2.25 Å (6 O)", "from_the_defect_Å": 2.78, "in_the_perfect_film": "Ga at 1.84 Å (4 O), In at 2.28 Å (6 O), In at 2.29 Å (5 O), Zn at 2.31 Å (5 O)", "moved_from_there_Å": 0.04, "spin_in_s,_p_and_d": {"r²SCAN": "0.013 0.038 0.000", "LAK": "0.013 0.045 0.000", "HSE06": "0.016 0.041 0.000"}, "isotropic_coupling_MHz": {"r²SCAN": -123, "LAK": -126, "HSE06": -147}, "principal_values_MHz": {"r²SCAN": [-115, -116, -137], "LAK": [-118, -119, -141], "HSE06": [-138, -139, -164]}}, {"nucleus": "¹⁷O of atom 101", "neighbours_(and_how_many_O_each_metal_has)": "Zn at 1.93 Å (4 O), In at 2.07 Å (5 O), In at 2.11 Å (4 O)", "from_the_defect_Å": 3.02, "in_the_perfect_film": "Zn at 1.92 Å (4 O), In at 2.04 Å (5 O), In at 2.11 Å (5 O)", "moved_from_there_Å": 0.09, "spin_in_s,_p_and_d": {"r²SCAN": "0.008 0.039 0.000", "LAK": "0.008 0.046 0.000", "HSE06": "0.009 0.043 0.000"}, "isotropic_coupling_MHz": {"r²SCAN": -71.0, "LAK": -76.5, "HSE06": -81.6}, "principal_values_MHz": {"r²SCAN": [-63.1, -63.6, -86.4], "LAK": [-68.4, -68.8, -92.4], "HSE06": [-72.3, -72.7, -99.7]}}, {"nucleus": "¹¹⁵In of atom 0", "neighbours": "O at 2.18, 2.20, 2.22, 2.22, 2.25 and 2.32 Å; nearest metal Zn at 3.06 Å", "from_the_defect_Å": 3.92, "in_the_perfect_film": "O at 2.15, 2.20, 2.20, 2.22, 2.28 and 2.28 Å; nearest metal Zn at 3.05 Å", "moved_from_there_Å": 0.09, "spin_in_s,_p_and_d": {"r²SCAN": "0.013 0.003 0.000", "LAK": "0.012 0.002 0.000", "HSE06": "0.015 0.003 0.001"}, "isotropic_coupling_MHz": {"r²SCAN": 398, "LAK": 329, "HSE06": 412}, "principal_values_MHz": {"r²SCAN": [395, 395, 404], "LAK": [326, 326, 336], "HSE06": [408, 408, 420]}}, {"nucleus": "¹¹⁵In of atom 8", "neighbours": "O at 2.10, 2.11, 2.12, 2.15 and 2.21 Å; nearest metal Ga at 3.00 Å", "from_the_defect_Å": 2.42, "in_the_perfect_film": "O at 2.15, 2.16, 2.19, 2.19, 2.24 and 2.24 Å; nearest metal Zn at 3.03 Å", "moved_from_there_Å": 0.17, "spin_in_s,_p_and_d": {"r²SCAN": "0.006 0.002 0.002", "LAK": "0.005 0.001 0.002", "HSE06": "0.007 0.003 0.002"}, "isotropic_coupling_MHz": {"r²SCAN": 192, "LAK": 147, "HSE06": 197}, "principal_values_MHz": {"r²SCAN": [188, 189, 198], "LAK": [143, 145, 155], "HSE06": [192, 193, 206]}}, {"nucleus": "¹¹⁵In of atom 13", "neighbours": "O at 2.05, 2.07, 2.13, 2.15 and 2.20 Å; nearest metal Zn at 3.03 Å", "from_the_defect_Å": 4.75, "in_the_perfect_film": "O at 2.04, 2.05, 2.13, 2.16 and 2.19 Å; nearest metal Zn at 3.03 Å", "moved_from_there_Å": 0.04, "spin_in_s,_p_and_d": {"r²SCAN": "0.006 0.001 0.000", "LAK": "0.006 0.001 0.000", "HSE06": "0.007 0.001 0.000"}, "isotropic_coupling_MHz": {"r²SCAN": 201, "LAK": 178, "HSE06": 202}, "principal_values_MHz": {"r²SCAN": [199, 200, 203], "LAK": [176, 177, 181], "HSE06": [201, 202, 205]}}], "ESR_pattern's_standard_deviation_mT": {"whole": {"r²SCAN": 436.7, "LAK": 460.0, "HSE06": 507.7}, "without_the_nucleus_that_adds_most": {"r²SCAN": 62.5, "LAK": 50.7, "HSE06": 59.4}}, "run_times": ["r²SCAN single point with spin, and hyperfine couplings, in VASP (167 atoms): 1,791 s on 16 vCPUs (Intel Xeon).", "LAK single point with spin, and hyperfine couplings, in VASP (167 atoms): 4,155 s on 16 vCPUs (AMD EPYC).", "HSE06 single point with spin, and hyperfine couplings, in VASP (167 atoms): 2,757 s on 32 vCPUs (Intel Xeon)."]}